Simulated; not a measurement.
{"formula": "InN", "space_group": "P6_3mc", "property": "a first look at the phonon spectrum and its stability", "method": {"name": "harmonic phonons in a learned potential, starting from the crystal as relaxed in r²SCAN", "program": "the learned potential PET-OMat", "settings": {"potential": "PET-OMat"}, "run_in": "PET-OMat", "by_quantity": ["standard entropy: PET-OMat, harmonic, on a structure that the potential relaxed and DFT didn't, at 298 K", "heat capacity: PET-OMat, harmonic, at constant volume, on a structure that the potential relaxed and DFT didn't, at 298 K", "highest phonon at Γ without LO–TO splitting: PET-OMat, harmonic, on a structure that the potential relaxed and DFT didn't"], "in_general": "The potential, and not DFT, relaxes the crystal. Force constants come from moving each atom in a supercell. A potential has no electric fields or spins, so the LO–TO splitting is missing. In PET-MAD, 14 of 217 non-magnetic crystals known at room temperature have imaginary modes, and nine in ten of the stable ones' entropies lie within 8% of measured ones (CRC Handbook; Robie and Hemingway, 1995). The potential gives the forces, and no DFT is run. Our own scripts relax the crystal, and find the force constants and frequencies at the calculated wavevectors. phonopy interpolates, and the scripts sum over its modes."}, "notes": ["Dispersion: every mode's frequency in cm⁻¹ along three lines from Γ, in the reciprocal axes of the conventional cell, up to the wave that doubles the primitive cell. A point with * is interpolated."], "structure": {"cell": {"a": 3.548, "c": 5.722}, "sites": [["In", "2b", "1/3", "2/3", 0], ["N", "2b", "1/3", "2/3", 0.3794]], "relaxed_in": "r²SCAN", "starting_structure": "a measured one from the Crystallography Open Database"}, "values": {"has_no_imaginary_phonon_by_a_learned_potential": true, "lowest_optical_phonon_at_Γ_(negative_if_imaginary)_by_a_learned_potential_in_cm⁻¹": 87, "highest_phonon_at_Γ_without_the_LO_shift_by_a_learned_potential_in_cm⁻¹": 537, "lowest_phonon_among_the_waves_that_double_the_cell_(negative_if_imaginary)_by_a_learned_potential_in_cm⁻¹": 67, "most_imaginary_phonon_(negative_or_0_if_there_is_none)_by_a_learned_potential_in_cm⁻¹": 0, "top_of_the_phonon_spectrum_by_a_learned_potential_in_cm⁻¹": 564, "mean_phonon_frequency_by_a_learned_potential_in_cm⁻¹": 314, "ratio_of_the_lowest_phonon_gap's_upper_edge_to_its_lower_(1_if_there_is_no_gap)_by_a_learned_potential": 1.91, "zero-point_energy_by_a_learned_potential_in_meV_per_atom": 58.5, "vibrational_entropy_at_298_K_by_a_learned_potential_in_J/(K·mol_of_atoms)": 23.4, "harmonic_heat_capacity_at_298_K_by_a_learned_potential_in_J/(K·mol_of_atoms)": 19.9}, "notes_on_the_results": {"notes": ["Harmonic phonons in the learned potential PET-OMat, which learned PBE, from moving each atom in a supercell at least 14 Å across. The potential itself relaxed the crystal, to 16.08 Å³ per atom, and every value here is for that structure, which DFT didn't relax.", "Stability: no mode is imaginary at the wavevectors that were calculated, and the interpolation finds none between them, though it can miss a weak instability to a uniform strain.", "At Γ the optical modes are at 87 (×2), 213, 418, 444 (×2), 458 (×2) and 537 cm⁻¹. The whole spectrum's top is 564 cm⁻¹.", "On the zone's boundary, where a wave doubles the cell, the lowest mode at each point is 67 cm⁻¹ at A, 83 cm⁻¹ at M and 96 cm⁻¹ at L. The softest has 91% of its kinetic energy on In, and moves the atoms mostly perpendicular to c. In moves furthest.", "Branches, with each element's share of their kinetic energy: 6 from 0 to 219 cm⁻¹ (95% In); 6 from 418 to 564 cm⁻¹ (95% N). The gap between them is 199 cm⁻¹ wide, and the frequency of its upper edge is 1.91 times that of its lower edge.", "The mean frequency is 314 cm⁻¹. By element it is 151 for In and 478 for N. At 298 K the root-mean-square displacement along one axis, averaged over all directions, is 0.074 Å for In and 0.079 Å for N.", "The zero-point energy is 58.5 meV per atom, and the vibrational free energy, with it, is 23 meV per atom at 298 K, −76 at 600 K and −264 at 1000 K. At 298 K the entropy is 23.4 and the heat capacity at constant volume 19.9 J/(K·mol of atoms), which is 80% of 3R. These leave out anharmonicity, thermal expansion and any part of the electrons or spins.", "Along (ζ, 0, 0), ζ = 0: 0 (×3), 87 (×2), 213, 418, 444 (×2), 458 (×2), 537; ζ = 1/8*: 35, 36, 73, 92, 110, 207, 423, 448, 464, 476, 490, 535; ζ = 1/4: 64, 70, 106, 136, 143, 197, 436, 454, 478, 506, 529, 552; ζ = 3/8*: 79, 98, 116, 150, 180, 200, 454, 460, 487, 509, 528, 561; ζ = 1/2: 83, 111, 118, 144, 196, 207, 463, 464, 490, 503, 531, 545.", "Along (ζ, ζ, 0), ζ = 0: as above; ζ = 1/6*: 79, 84, 118, 146, 147, 194, 441, 470, 485, 507, 527, 554; ζ = 1/4: 108, 114, 141, 144, 178, 193, 463, 491, 502, 507, 521, 545; ζ = 1/3*: 128, 128 (×2), 149, 185 (×2), 483 (×2), 508, 515 (×2), 537; ζ = 1/2: 83, 111, 118, 144, 196, 207, 463, 464, 490, 503, 531, 545.", "Along (0, 0, ζ), ζ = 0: as above; ζ = 1/8*: 20 (×2), 41, 86 (×2), 208, 444 (×2), 454, 458 (×2), 539; ζ = 1/4: 38 (×2), 78, 82 (×2), 195, 446 (×2), 456 (×2), 514, 539; ζ = 3/8*: 54 (×2), 76 (×2), 113, 175, 448 (×2), 454 (×2), 537, 544; ζ = 1/2: 67 (×4), 147 (×2), 451 (×4), 542 (×2)."]}, "run_times": {"this_calculation": ["The learned potential PET-OMat, relaxation, and finite-displacement phonons in a supercell (256 atoms, 24 displacements): 24 s on 4 vCPUs (AMD EPYC).", "phonopy, phonon spectrum and thermal properties from given force constants (4 atoms): 2 s on 4 vCPUs (AMD EPYC).", "phonopy, phonon dispersion from given force constants (4 atoms): 2 s on 4 vCPUs (AMD EPYC).", "Together these used 1.9 vCPU-minutes."]}}